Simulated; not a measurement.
{"formula": "CaYNb2O7", "space_group": "Imma", "property": "orbital make-up of the electronic states", "method": {"name": "r²SCAN, with Löwdin's projections of the states", "program": "our DFT code", "known_error": "In our tests on 61 crystals, our DFT code and VASP agreed within 0.05 eV on a centre and 1 point on a share nine times in ten, but another choice of orbitals often changes a share by 10 to 60% of itself, and typically moves a centre by 0.1 eV, or by 0.3 for an early metal's d and 0.7 for a metal's p."}, "notes": ["Our DFT code projects the states on free atoms' orbitals, made orthogonal by Löwdin's method, and our own script averages over energy, so counts and shares are approximate.", "A shell's centre is the mean energy of the middle 80% of its filled states, over all its element's atoms, and its marks are the means around their 10% and 90% points. Its count includes its share of the bonds, so a formally empty shell has one too.", "What a shell has below the lowest energy that is counted, as in the 2s bands of N, O and F, is left out, so its count can be short.", "Energies are from the valence-band top, and states are counted down to −12 eV. A shell may have gaps between its marks, so its centre is a mean and needn't be a level. Weight in a distant band can pull a mark far out, and the centre too.", "The shares of the highest filled and the lowest empty state are means over any states that are degenerate with them. Those within 0.3 eV can differ, since a flatter band nearby can outweigh that state.", "The rest of the states lies in shells that aren't named, such as most elements' outer s, or in no orbital, as between the atoms. Most metals' empty p shells aren't projected on, so their neighbours' counts and shares take in part of that weight.", "The empty d shell of Ca is projected on for the shares, and not for the counts.", "The d shells of Ca and Y are wide enough to take in part of the neighbours' states, so their weight in the filled states can be too high.", "The remaining notes are on the crystal's structure and ground state.", "r²SCAN can choose the wrong magnetic order, or give one to a crystal that really has none."], "caution": "The crystal's structure or ground state is in some doubt; see the notes after the results.", "values": {"filled_shells": {"Y 4d": {"electrons_per_atom": 1.1, "centre_eV": -5.32, "lower_mark_eV": -7.3, "upper_mark_eV": -3.7}, "Nb 4d": {"electrons_per_atom": 2.6, "centre_eV": -6.33, "lower_mark_eV": -8.0, "upper_mark_eV": -1.1}, "O 2p": {"electrons_per_atom": 5.0, "centre_eV": -5.27, "lower_mark_eV": -7.5, "upper_mark_eV": -3.6}}, "shares_within_0.3_eV_of_the_valence_band_top_percent": {"Nb 4d": 72, "O 2p": 20, "Y 4d": 1, "the rest": 6}, "shares_within_0.3_eV_of_the_conduction_band_bottom_percent": {"Nb 4d": 84, "O 2p": 12, "Ca 3d": 1, "Y 4d": 1, "the rest": 3}, "shares_of_the_highest_filled_state_percent": {"Nb 4d": 70, "O 2p": 21, "Y 4d": 2, "Ca 3d": 1, "the rest": 6}, "shares_of_the_lowest_empty_state_percent": {"Nb 4d": 89, "O 2p": 7, "Ca 3d": 1, "Y 4d": 1, "the rest": 3}}, "structure": {"cell": {"a": 7.167, "b": 7.434, "c": 10.439}, "sites": [["Ca", "4c", 0.25, 0.25, 0.25], ["Y", "4a", 0, 0, 0], ["Nb", "4b", 0, 0, 0.5], ["Nb", "4d", 0.25, 0.25, 0.75], ["O", "4e", 0, 0.25, 0.1183], ["O", "4e", 0, 0.25, 0.4348], ["O", "4e", 0, 0.25, 0.8451], ["O", "16j", 0.2045, 0.0434, 0.6237]], "relaxed_in": "r²SCAN", "starting_structure": "a calculated one from the Materials Project"}, "ground_state": {"method": "r²SCAN", "program": "our DFT code", "energy_above_hull_meV_per_atom": 70, "magnetic_order": "antiferromagnetic"}, "notes_on_the_results": {"notes": ["The remaining notes are on the crystal's structure and ground state.", "Without a U, the gap in r²SCAN of a compound with moments on an open d shell can be several times too narrow."]}, "run_times": {"this_property": ["Our DFT code, r²SCAN single point with density of states, 2 runs (22 atoms, 7×7×7 k-mesh, 11×11×11 k-mesh for the density of states, spin-polarised): 4.1 to 4.8 min each on 16 vCPUs (Intel Xeon).", "Of these, the runs added for the analysis of the shells (methods run: r²SCAN) used 65 vCPU-minutes.", "Of these, the runs added for the analysis of the band edges (methods run: r²SCAN) used 76 vCPU-minutes.", "A calculation may also rest on runs that weren't added for it."]}}